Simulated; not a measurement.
{"formula": "CdGe2Br6", "space_group": "C2/m", "property": "spin–orbit splittings at the band edges", "method": {"name": "r²SCAN with spin–orbit coupling", "program": "dft", "known_error": "In our tests on 11 semiconductors with no atom heavier than tellurium, r²SCAN's split-off energies were typically 5% under the measured ones (in Carrier and Wei, arXiv:cond-mat/0403409), while its gaps are usually too narrow, and its spin splittings have had only one test against measurement (Sakano et al., arXiv:1205.3005)."}, "notes": ["The bands, and so the gap, were made self-consistent with spin–orbit coupling, with no atom moved.", "The crystal has an inversion, which with time reversal keeps every level twofold, so no band's spins are split.", "Coordinates of k are in the reciprocal axes of the conventional cell.", "The remaining notes are on the crystal's structure and ground state.", "The gap of a halide in r²SCAN+rVV10 is typically 25 to 35% too narrow, by our tests."], "structure": {"cell": {"a": 14.396, "b": 3.985, "c": 9.364, "beta": 103.65}, "sites": [["Cd", "2a", 0, 0, 0], ["Ge", "4i", 0.333, 0, 0.6653], ["Br", "4i", 0.0263, 0, 0.3052], ["Br", "4i", 0.3079, 0, 0.3591], ["Br", "4i", 0.3622, 0, 0.9741]], "relaxed_in": "r²SCAN+rVV10", "starting_structure": "a calculated one from the Alexandria database"}, "values": {"r²SCAN_gap_without_the_coupling_eV": 2.75, "r²SCAN_gap_with_the_coupling_eV": 2.72, "valence_top_at": "near k = (0.83, 0, 0.29)", "conduction_bottom_at": "zone-boundary point k = (1, 0, −0.5)", "valence_spin_splitting_meV": 0, "valence_spin_splitting_coefficient_α_eV_Å": 0, "conduction_spin_splitting_meV": 0, "conduction_spin_splitting_coefficient_α_eV_Å": 0}, "ground_state": {"method": "r²SCAN+rVV10", "program": "dft", "energy_above_hull_meV_per_atom": 13, "magnetic_order": "none"}, "notes_on_the_results": {"notes": ["Without the coupling, neither edge is a threefold level that lies clear of the other bands, so no split-off energy is given."]}, "run_times": {"this_property": ["r²SCAN single point, 2 runs (9 atoms): 6 s (36 k-points) and 14 s (144 k-points) on 4 vCPUs.", "r²SCAN single point with band energies (9 atoms, 36 k-points, bands at 100 k-points): 5 s on 16 vCPUs (AMD EPYC).", "r²SCAN single point with band energies (9 atoms, 36 k-points, bands at 53 k-points): 10 s on 4 vCPUs (AMD EPYC).", "r²SCAN+SOC single point with band energies (9 atoms, 36 k-points, with a search for the band edges over many further k-points): 13 s on 16 vCPUs (AMD EPYC).", "Together these used 6.8 vCPU-minutes."]}}